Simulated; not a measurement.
{"material": "amorphous Ba₀.₈Be₀.₂O₁ on GaN", "family": "amorphous insulators on GaN and silicon carbide", "design": {"channel": "GaN", "host": "Ba", "guest": "Be", "share": 0.2, "nitrogen": 0}, "what": "one periodic stack of amorphous Ba₀.₈Be₀.₂O₁ and GaN(0001), with two interfaces", "formula": "Ba40Be10Ga120H18N120O59", "method": "Quenched from the melt with the learned potential PET-MAD, and partly relaxed in r²SCAN with the channel's inner planes held. The barriers use this stack's line-up, HSE06 edges for the channel, and dielectric-dependent PBE0 edges for the vibrating glass. The channel is two mirrored halves, whose backs are capped with hydrogen and face each other across a gap.", "check_against_measurements": {"summary": "Barriers for holes were compared with 18 photoemission values from three groups, mostly of simple oxides on GaN. A change of insulator within one group's values was 0.63 eV off, against 1.03 eV for predicting no change, but among the metal oxides alone it was hardly better than predicting no change. Barriers for electrons failed the same check (1.6 eV off, no better than no change), and oxynitrides, the interface's own dipole and the other properties are unchecked.", "properties": {"barrier for holes": {"bar": "missed, with an error in a change of 0.63 eV, where 0.5 was allowed and predicting no change gives 1.03", "least_change_taken_as_resolved": "0.65 eV"}}, "failed": {"barrier for electrons": "an error in a change of 1.63 eV, against a bar of 0.50 and 1.60 for predicting no change"}}, "known_limit": "Against 12 measured cases on GaN and SiC, ten of this method's conduction edges were within about 0.8 eV, as often high as low. MgO's was about 3 eV too low, and that of an oxide of Al and Ti 1.5 eV too high. So a change in the barrier for electrons between insulators was no better than predicting none.", "caveats": ["By our own rule, a cell is partly crystallised if its cations' strongest Bragg peak is over half a perfect crystal's. Glassy ones have 0.15 to 0.4 of it, and some lie between.", "The hybrid's gaps of these glasses can miss those of real films by about 2 eV either way. Silica's is 9.9 eV against a measured 8.9 (Afanas'ev and Stesmans, 2000), and MgO's barriers on GaN are 2.3 eV for holes and 0.1 for electrons, against a measured 1.2 and 2.8 (Supardan and colleagues, 2019)."], "quench_ps": 13.8, "partly_crystallised": false, "strongest_bragg_peak_of_the_cations": 0.259, "barriers_ev": {"electrons": 0.67, "holes": 0.183}, "r2scan_gap_at_one_k_point_ev": 1.617, "largest_force_left_ev_angstrom": 0.056, "structure_from_learned_potential": {"lattice_angstrom": [[9.567, 5.524, 0.0], [-9.567, 5.524, 0.0], [0.0, 0.0, 53.578]], "sites_fractional": [["Ga", 0.9986, 0.5029, 0.5256], ["Ga", 0.1891, 0.8414, 0.5211], ["Ga", 0.0119, 0.9976, 0.5259], ["Ga", 0.1648, 0.3368, 0.5268], ["Ga", 0.3335, 0.667, 0.516], ["Ga", 0.3336, 0.1728, 0.5134], ["Ga", 0.503, 0.4993, 0.526], ["Ga", 0.6578, 0.8273, 0.5258], ["Ga", 0.4803, 0.9874, 0.5238], ["Ga", 0.6567, 0.3191, 0.5265], ["Ga", 0.834, 0.667, 0.5268], ["Ga", 0.8281, 0.1558, 0.5264], ["N", 0.1656, 0.6646, 0.5102], ["N", 0.3361, 0.0096, 0.5075], ["N", 0.1649, 0.1721, 0.5116], ["N", 0.3344, 0.4988, 0.5124], ["N", 0.4992, 0.8345, 0.5103], ["N", 0.5035, 0.3376, 0.511], ["N", 0.6667, 0.6655, 0.5129], ["N", 0.8365, 0.9915, 0.5139], ["N", 0.6583, 0.1536, 0.5134], ["N", 0.8257, 0.4934, 0.514], ["N", 0.0094, 0.8294, 0.513], ["N", 0.9955, 0.3312, 0.5137], ["Ga", 0.164, 0.6653, 0.4738], ["Ga", 0.3341, 0.9992, 0.4723], ["Ga", 0.1622, 0.1669, 0.4745], ["Ga", 0.3336, 0.4971, 0.4751], ["Ga", 0.5027, 0.8356, 0.4741], ["Ga", 0.5048, 0.3376, 0.4743], ["Ga", 0.6674, 0.6671, 0.4763], ["Ga", 0.8335, 0.9988, 0.4767], ["Ga", 0.6663, 0.1654, 0.4764], ["Ga", 0.8321, 0.4995, 0.4768], ["Ga", 0.9998, 0.8323, 0.4761], ["Ga", 0.9987, 0.3328, 0.4766], ["N", 0.0, 0.5, 0.4633], ["N", 0.1667, 0.8333, 0.4633], ["N", 0.0, 0.0, 0.4633], ["N", 0.1667, 0.3333, 0.4633], ["N", 0.3333, 0.6667, 0.4633], ["N", 0.3333, 0.1667, 0.4633], ["N", 0.5, 0.5, 0.4633], ["N", 0.6667, 0.8333, 0.4633], ["N", 0.5, 0.0, 0.4633], ["N", 0.6667, 0.3333, 0.4633], ["N", 0.8333, 0.6667, 0.4633], ["N", 0.8333, 0.1667, 0.4633], ["Ga", 0.0, 0.5, 0.4267], ["Ga", 0.1667, 0.8333, 0.4267], ["Ga", 0.0, 0.0, 0.4267], ["Ga", 0.1667, 0.3333, 0.4267], ["Ga", 0.3333, 0.6667, 0.4267], ["Ga", 0.3333, 0.1667, 0.4267], ["Ga", 0.5, 0.5, 0.4267], ["Ga", 0.6667, 0.8333, 0.4267], ["Ga", 0.5, 0.0, 0.4267], ["Ga", 0.6667, 0.3333, 0.4267], ["Ga", 0.8333, 0.6667, 0.4267], ["Ga", 0.8333, 0.1667, 0.4267], ["N", 0.1667, 0.6667, 0.4148], ["N", 0.3333, 1.0, 0.4148], ["N", 0.1667, 0.1667, 0.4148], ["N", 0.3333, 0.5, 0.4148], ["N", 0.5, 0.8333, 0.4148], ["N", 0.5, 0.3333, 0.4148], ["N", 0.6667, 0.6667, 0.4148], ["N", 0.8333, 1.0, 0.4148], ["N", 0.6667, 0.1667, 0.4148], ["N", 0.8333, 0.5, 0.4148], ["N", 0.0, 0.8333, 0.4148], ["N", 1.0, 0.3333, 0.4148], ["Ga", 0.1667, 0.6667, 0.3783], ["Ga", 0.3333, 1.0, 0.3783], ["Ga", 0.1667, 0.1667, 0.3783], ["Ga", 0.3333, 0.5, 0.3783], ["Ga", 0.5, 0.8333, 0.3783], ["Ga", 0.5, 0.3333, 0.3783], ["Ga", 0.6667, 0.6667, 0.3783], ["Ga", 0.8333, 1.0, 0.3783], ["Ga", 0.6667, 0.1667, 0.3783], ["Ga", 0.8333, 0.5, 0.3783], ["Ga", 0.0, 0.8333, 0.3783], ["Ga", 1.0, 0.3333, 0.3783], ["N", 0.0, 0.5, 0.3663], ["N", 0.1667, 0.8333, 0.3663], ["N", 0.0, 0.0, 0.3663], ["N", 0.1667, 0.3333, 0.3663], ["N", 0.3333, 0.6667, 0.3663], ["N", 0.3333, 0.1667, 0.3663], ["N", 0.5, 0.5, 0.3663], ["N", 0.6667, 0.8333, 0.3663], ["N", 0.5, 0.0, 0.3663], ["N", 0.6667, 0.3333, 0.3663], ["N", 0.8333, 0.6667, 0.3663], ["N", 0.8333, 0.1667, 0.3663], ["Ga", 0.0, 0.5, 0.3298], ["Ga", 0.1667, 0.8333, 0.3298], ["Ga", 0.0, 0.0, 0.3298], ["Ga", 0.1667, 0.3333, 0.3298], ["Ga", 0.3333, 0.6667, 0.3298], ["Ga", 0.3333, 0.1667, 0.3298], ["Ga", 0.5, 0.5, 0.3298], ["Ga", 0.6667, 0.8333, 0.3298], ["Ga", 0.5, 0.0, 0.3298], ["Ga", 0.6667, 0.3333, 0.3298], ["Ga", 0.8333, 0.6667, 0.3298], ["Ga", 0.8333, 0.1667, 0.3298], ["N", 0.1667, 0.6667, 0.3178], ["N", 0.3333, 1.0, 0.3178], ["N", 0.1667, 0.1667, 0.3178], ["N", 0.3333, 0.5, 0.3178], ["N", 0.5, 0.8333, 0.3178], ["N", 0.5, 0.3333, 0.3178], ["N", 0.6667, 0.6667, 0.3178], ["N", 0.8333, 1.0, 0.3178], ["N", 0.6667, 0.1667, 0.3178], ["N", 0.8333, 0.5, 0.3178], ["N", 0.0, 0.8333, 0.3178], ["N", 1.0, 0.3333, 0.3178], ["H", 0.3333, 1.0, 0.2988], ["H", 0.1667, 0.1667, 0.2988], ["H", 0.3333, 0.5, 0.2988], ["H", 0.5, 0.8333, 0.2988], ["H", 0.6667, 0.6667, 0.2988], ["H", 0.6667, 0.1667, 0.2988], ["H", 0.8333, 0.5, 0.2988], ["H", 0.0, 0.8333, 0.2988], ["H", 1.0, 0.3333, 0.2988], ["Ga", 0.0009, 0.5057, 0.0056], ["Ga", 0.163, 0.8513, 0.0012], ["Ga", 0.0185, 0.0045, 0.0033], ["Ga", 0.1677, 0.3354, 0.9994], ["Ga", 0.3388, 0.6759, 0.9964], ["Ga", 0.3171, 0.1504, 0.0037], ["Ga", 0.4968, 0.4959, 0.9984], ["Ga", 0.6782, 0.8333, 0.9954], ["Ga", 0.4988, 0.002, 0.9994], ["Ga", 0.6683, 0.3316, 0.9992], ["Ga", 0.8458, 0.6698, 0.9993], ["Ga", 0.8321, 0.1705, 0.9975], ["N", 0.1685, 0.6776, 0.01], ["N", 0.3354, 0.9965, 0.0146], ["N", 0.1691, 0.1771, 0.015], ["N", 0.3334, 0.506, 0.0106], ["N", 0.5098, 0.8366, 0.0097], ["N", 0.4944, 0.3244, 0.0105], ["N", 0.6706, 0.6638, 0.0099], ["N", 0.8436, 0.0058, 0.0091], ["N", 0.6679, 0.1662, 0.0118], ["N", 0.8311, 0.4984, 0.0128], ["N", 0.9958, 0.8325, 0.015], ["N", 0.9996, 0.3366, 0.0113], ["Ga", 0.1696, 0.67, 0.0483], ["Ga", 0.3345, 0.9994, 0.0499], ["Ga", 0.167, 0.1684, 0.0503], ["Ga", 0.3338, 0.5012, 0.0474], ["Ga", 0.502, 0.8337, 0.0469], ["Ga", 0.4999, 0.3329, 0.0479], ["Ga", 0.6673, 0.667, 0.0471], ["Ga", 0.8334, 0.0002, 0.0472], ["Ga", 0.6667, 0.1664, 0.048], ["Ga", 0.8314, 0.4998, 0.0492], ["Ga", 0.9991, 0.8324, 0.0502], ["Ga", 0.9996, 0.3315, 0.0485], ["N", 0.0, 0.5, 0.0604], ["N", 0.1667, 0.8333, 0.0604], ["N", 0.0, 0.0, 0.0604], ["N", 0.1667, 0.3333, 0.0604], ["N", 0.3333, 0.6667, 0.0604], ["N", 0.3333, 0.1667, 0.0604], ["N", 0.5, 0.5, 0.0604], ["N", 0.6667, 0.8333, 0.0604], ["N", 0.5, 0.0, 0.0604], ["N", 0.6667, 0.3333, 0.0604], ["N", 0.8333, 0.6667, 0.0604], ["N", 0.8333, 0.1667, 0.0604], ["Ga", 0.0, 0.5, 0.0969], ["Ga", 0.1667, 0.8333, 0.0969], ["Ga", 0.0, 0.0, 0.0969], ["Ga", 0.1667, 0.3333, 0.0969], ["Ga", 0.3333, 0.6667, 0.0969], ["Ga", 0.3333, 0.1667, 0.0969], ["Ga", 0.5, 0.5, 0.0969], ["Ga", 0.6667, 0.8333, 0.0969], ["Ga", 0.5, 0.0, 0.0969], ["Ga", 0.6667, 0.3333, 0.0969], ["Ga", 0.8333, 0.6667, 0.0969], ["Ga", 0.8333, 0.1667, 0.0969], ["N", 0.1667, 0.6667, 0.1089], ["N", 0.3333, 1.0, 0.1089], ["N", 0.1667, 0.1667, 0.1089], ["N", 0.3333, 0.5, 0.1089], ["N", 0.5, 0.8333, 0.1089], ["N", 0.5, 0.3333, 0.1089], ["N", 0.6667, 0.6667, 0.1089], ["N", 0.8333, 1.0, 0.1089], ["N", 0.6667, 0.1667, 0.1089], ["N", 0.8333, 0.5, 0.1089], ["N", 0.0, 0.8333, 0.1089], ["N", 1.0, 0.3333, 0.1089], ["Ga", 0.1667, 0.6667, 0.1454], ["Ga", 0.3333, 1.0, 0.1454], ["Ga", 0.1667, 0.1667, 0.1454], ["Ga", 0.3333, 0.5, 0.1454], ["Ga", 0.5, 0.8333, 0.1454], ["Ga", 0.5, 0.3333, 0.1454], ["Ga", 0.6667, 0.6667, 0.1454], ["Ga", 0.8333, 1.0, 0.1454], ["Ga", 0.6667, 0.1667, 0.1454], ["Ga", 0.8333, 0.5, 0.1454], ["Ga", 0.0, 0.8333, 0.1454], ["Ga", 1.0, 0.3333, 0.1454], ["N", 0.0, 0.5, 0.1574], ["N", 0.1667, 0.8333, 0.1574], ["N", 0.0, 0.0, 0.1574], ["N", 0.1667, 0.3333, 0.1574], ["N", 0.3333, 0.6667, 0.1574], ["N", 0.3333, 0.1667, 0.1574], ["N", 0.5, 0.5, 0.1574], ["N", 0.6667, 0.8333, 0.1574], ["N", 0.5, 0.0, 0.1574], ["N", 0.6667, 0.3333, 0.1574], ["N", 0.8333, 0.6667, 0.1574], ["N", 0.8333, 0.1667, 0.1574], ["Ga", 0.0, 0.5, 0.1939], ["Ga", 0.1667, 0.8333, 0.1939], ["Ga", 0.0, 0.0, 0.1939], ["Ga", 0.1667, 0.3333, 0.1939], ["Ga", 0.3333, 0.6667, 0.1939], ["Ga", 0.3333, 0.1667, 0.1939], ["Ga", 0.5, 0.5, 0.1939], ["Ga", 0.6667, 0.8333, 0.1939], ["Ga", 0.5, 0.0, 0.1939], ["Ga", 0.6667, 0.3333, 0.1939], ["Ga", 0.8333, 0.6667, 0.1939], ["Ga", 0.8333, 0.1667, 0.1939], ["N", 0.1667, 0.6667, 0.2058], ["N", 0.3333, 1.0, 0.2058], ["N", 0.1667, 0.1667, 0.2058], ["N", 0.3333, 0.5, 0.2058], ["N", 0.5, 0.8333, 0.2058], ["N", 0.5, 0.3333, 0.2058], ["N", 0.6667, 0.6667, 0.2058], ["N", 0.8333, 1.0, 0.2058], ["N", 0.6667, 0.1667, 0.2058], ["N", 0.8333, 0.5, 0.2058], ["N", 0.0, 0.8333, 0.2058], ["N", 1.0, 0.3333, 0.2058], ["H", 0.3333, 1.0, 0.2249], ["H", 0.1667, 0.1667, 0.2249], ["H", 0.3333, 0.5, 0.2249], ["H", 0.5, 0.8333, 0.2249], ["H", 0.6667, 0.6667, 0.2249], ["H", 0.6667, 0.1667, 0.2249], ["H", 0.8333, 0.5, 0.2249], ["H", 0.0, 0.8333, 0.2249], ["H", 1.0, 0.3333, 0.2249], ["Ba", 0.0947, 0.7882, 0.5766], ["O", 0.912, 0.2531, 0.8548], ["O", 0.693, 0.3455, 0.9651], ["O", 0.4694, 0.7291, 0.8413], ["O", 0.7507, 0.333, 0.6191], ["O", 0.9223, 0.6882, 0.9679], ["O", 0.8503, 0.7051, 0.7995], ["Ba", 0.0418, 0.9167, 0.6562], ["Ba", 0.6028, 0.0828, 0.5891], ["Ba", 0.2877, 0.1236, 0.7299], ["Ba", 0.896, 0.6361, 0.8412], ["O", 0.1211, 0.2349, 0.9047], ["Ba", 0.8285, 0.921, 0.581], ["O", 0.112, 0.3254, 0.7687], ["O", 0.0321, 0.5509, 0.5584], ["O", 0.6596, 0.4661, 0.8263], ["O", 0.3376, 0.1202, 0.6202], ["Ba", 0.3685, 0.4947, 0.7764], ["O", 0.4879, 0.7989, 0.7912], ["Ba", 0.5696, 0.9438, 0.9369], ["Ba", 0.6862, 0.0324, 0.838], ["O", 0.0291, 0.8703, 0.7064], ["O", 0.185, 0.3496, 0.5606], ["O", 0.1424, 0.4376, 0.6241], ["Ba", 0.5493, 0.2363, 0.8006], ["O", 0.3252, 0.6884, 0.9628], ["O", 0.5731, 0.4571, 0.6563], ["Ba", 0.8548, 0.5399, 0.6527], ["O", 0.8164, 0.1328, 0.56], ["O", 0.4902, 0.4731, 0.9648], ["Be", 0.7393, 0.2529, 0.9503], ["O", 0.1402, 0.5858, 0.9059], ["Be", 0.0836, 0.7657, 0.7032], ["Be", 0.7822, 0.7929, 0.8074], ["O", 0.6023, 0.4757, 0.7776], ["O", 0.8506, 0.9482, 0.8126], ["O", 0.2243, 0.3391, 0.8213], ["Ba", 0.7082, 0.6058, 0.9429], ["Ba", 0.4016, 0.845, 0.7071], ["Ba", 0.2941, 0.3705, 0.6501], ["O", 0.3216, 0.5754, 0.6826], ["O", 0.1058, 0.6452, 0.8295], ["Ba", 0.6836, 0.4817, 0.5868], ["O", 0.9828, 0.0614, 0.752], ["Ba", 0.7266, 0.9932, 0.7713], ["O", 0.0988, 0.7094, 0.6777], ["O", 0.4662, 0.0946, 0.7039], ["O", 0.8142, 0.1774, 0.963], ["O", 0.3065, 0.0635, 0.7756], ["Ba", 0.9806, 0.0829, 0.9451], ["Ba", 0.392, 0.6042, 0.5808], ["O", 0.0723, 0.0076, 0.5584], ["Ba", 0.1165, 0.1076, 0.7912], ["Ba", 0.4427, 0.2221, 0.9462], ["O", 0.4511, 0.0325, 0.8379], ["Ba", 0.8966, 0.0215, 0.7061], ["O", 0.5149, 0.6079, 0.6227], ["Be", 0.617, 0.5926, 0.6408], ["O", 0.4099, 0.3598, 0.9114], ["O", 0.6322, 0.8537, 0.7011], ["Ba", 0.0098, 0.3819, 0.811], ["O", 0.7125, 0.8364, 0.9615], ["O", 0.2983, 0.2245, 0.8704], ["Ba", 0.9494, 0.3438, 0.8985], ["Be", 0.0047, 0.2176, 0.7507], ["Ba", 0.2925, 0.4776, 0.9361], ["O", 0.8403, 0.6909, 0.5607], ["Ba", 0.9829, 0.3493, 0.5846], ["O", 0.7705, 0.0328, 0.6177], ["O", 0.6018, 0.2719, 0.5591], ["O", 0.7643, 0.7212, 0.647], ["Ba", 0.2864, 0.7406, 0.8683], ["O", 0.4397, 0.405, 0.7378], ["Ba", 0.2425, 0.679, 0.6438], ["O", 0.3692, 0.9301, 0.9057], ["O", 0.158, 0.8385, 0.6218], ["Be", 0.3084, 0.9675, 0.6238], ["O", 0.5992, 0.8079, 0.5583], ["O", 0.1437, 0.2895, 0.9667], ["Ba", 0.7077, 0.2834, 0.7193], ["O", 0.8435, 0.3559, 0.681], ["Ba", 0.6202, 0.8538, 0.647], ["Ba", 0.3009, 0.2078, 0.5758], ["Be", 0.5891, 0.4652, 0.7489], ["O", 0.6219, 0.6776, 0.8097], ["O", 0.3303, 0.8892, 0.5487], ["Be", 0.5227, 0.7393, 0.8145], ["O", 0.487, 0.4703, 0.5597], ["Ba", 0.0678, 0.1481, 0.8539], ["O", 0.7422, 0.1763, 0.7983], ["O", 0.4327, 0.9436, 0.632], ["Be", 0.2748, 0.2712, 0.8962], ["O", 0.0642, 0.1527, 0.6687], ["O", 0.1664, 0.008, 0.9785], ["Ba", 0.9154, 0.2405, 0.6457], ["O", 0.124, 0.7099, 0.7271], ["O", 0.6964, 0.2199, 0.9227], ["O", 0.9037, 0.2314, 0.7329], ["Ba", 0.1816, 0.7702, 0.9382], ["Ba", 0.5421, 0.2037, 0.6524], ["Ba", 0.3031, 0.8576, 0.8033], ["O", 0.4618, 0.0204, 0.967], ["Ba", 0.9267, 0.7259, 0.7497], ["O", 0.7163, 0.5225, 0.7312], ["Ba", 0.446, 0.4743, 0.8468], ["Ba", 0.4742, 0.1479, 0.8803], ["Be", 0.678, 0.5651, 0.8017], ["Ba", 0.5596, 0.5893, 0.6992], ["Ba", 0.0859, 0.4788, 0.7071]]}, "structure_after_r2scan": {"lattice_angstrom": [[9.567, 5.524, 0.0], [-9.567, 5.524, 0.0], [0.0, 0.0, 53.578]], "sites_fractional": [["Ga", 0.9991, 0.5036, 0.5257], ["Ga", 0.1879, 0.8412, 0.5213], ["Ga", 0.0113, 0.9978, 0.5259], ["Ga", 0.1642, 0.3364, 0.5268], ["Ga", 0.3337, 0.6689, 0.5172], ["Ga", 0.334, 0.173, 0.5137], ["Ga", 0.503, 0.4999, 0.526], ["Ga", 0.657, 0.8266, 0.5257], ["Ga", 0.4807, 0.9881, 0.5241], ["Ga", 0.657, 0.3199, 0.5265], ["Ga", 0.8339, 0.6671, 0.5266], ["Ga", 0.8268, 0.1558, 0.5266], ["N", 0.1657, 0.6652, 0.5102], ["N", 0.3359, 0.0096, 0.5077], ["N", 0.165, 0.172, 0.5115], ["N", 0.3342, 0.5002, 0.5126], ["N", 0.4992, 0.8355, 0.5103], ["N", 0.5033, 0.3378, 0.5109], ["N", 0.6668, 0.6656, 0.5126], ["N", 0.836, 0.9916, 0.5139], ["N", 0.6581, 0.1543, 0.5132], ["N", 0.8262, 0.4939, 0.5139], ["N", 0.0091, 0.83, 0.5128], ["N", 0.9952, 0.3313, 0.5137], ["Ga", 0.1643, 0.6653, 0.4741], ["Ga", 0.3342, 0.9993, 0.4725], ["Ga", 0.1623, 0.167, 0.4747], ["Ga", 0.3336, 0.4978, 0.4755], ["Ga", 0.5024, 0.8355, 0.4743], ["Ga", 0.5048, 0.3377, 0.4745], ["Ga", 0.6674, 0.6671, 0.4764], ["Ga", 0.8334, 0.9987, 0.4769], ["Ga", 0.666, 0.1653, 0.4765], ["Ga", 0.8322, 0.4995, 0.4769], ["Ga", 0.9999, 0.8323, 0.4762], ["Ga", 0.9985, 0.3329, 0.4769], ["N", 0.0, 0.5, 0.4633], ["N", 0.1667, 0.8333, 0.4633], ["N", 0.0, 0.0, 0.4633], ["N", 0.1667, 0.3333, 0.4633], ["N", 0.3333, 0.6667, 0.4633], ["N", 0.3333, 0.1667, 0.4633], ["N", 0.5, 0.5, 0.4633], ["N", 0.6667, 0.8333, 0.4633], ["N", 0.5, 0.0, 0.4633], ["N", 0.6667, 0.3333, 0.4633], ["N", 0.8333, 0.6667, 0.4633], ["N", 0.8333, 0.1667, 0.4633], ["Ga", 0.0, 0.5, 0.4267], ["Ga", 0.1667, 0.8333, 0.4267], ["Ga", 0.0, 0.0, 0.4267], ["Ga", 0.1667, 0.3333, 0.4267], ["Ga", 0.3333, 0.6667, 0.4267], ["Ga", 0.3333, 0.1667, 0.4267], ["Ga", 0.5, 0.5, 0.4267], ["Ga", 0.6667, 0.8333, 0.4267], ["Ga", 0.5, 0.0, 0.4267], ["Ga", 0.6667, 0.3333, 0.4267], ["Ga", 0.8333, 0.6667, 0.4267], ["Ga", 0.8333, 0.1667, 0.4267], ["N", 0.1667, 0.6667, 0.4148], ["N", 0.3333, 1.0, 0.4148], ["N", 0.1667, 0.1667, 0.4148], ["N", 0.3333, 0.5, 0.4148], ["N", 0.5, 0.8333, 0.4148], ["N", 0.5, 0.3333, 0.4148], ["N", 0.6667, 0.6667, 0.4148], ["N", 0.8333, 1.0, 0.4148], ["N", 0.6667, 0.1667, 0.4148], ["N", 0.8333, 0.5, 0.4148], ["N", 0.0, 0.8333, 0.4148], ["N", 1.0, 0.3333, 0.4148], ["Ga", 0.1667, 0.6667, 0.3783], ["Ga", 0.3333, 1.0, 0.3783], ["Ga", 0.1667, 0.1667, 0.3783], ["Ga", 0.3333, 0.5, 0.3783], ["Ga", 0.5, 0.8333, 0.3783], ["Ga", 0.5, 0.3333, 0.3783], ["Ga", 0.6667, 0.6667, 0.3783], ["Ga", 0.8333, 1.0, 0.3783], ["Ga", 0.6667, 0.1667, 0.3783], ["Ga", 0.8333, 0.5, 0.3783], ["Ga", 0.0, 0.8333, 0.3783], ["Ga", 1.0, 0.3333, 0.3783], ["N", 0.0, 0.5, 0.3663], ["N", 0.1667, 0.8333, 0.3663], ["N", 0.0, 0.0, 0.3663], ["N", 0.1667, 0.3333, 0.3663], ["N", 0.3333, 0.6667, 0.3663], ["N", 0.3333, 0.1667, 0.3663], ["N", 0.5, 0.5, 0.3663], ["N", 0.6667, 0.8333, 0.3663], ["N", 0.5, 0.0, 0.3663], ["N", 0.6667, 0.3333, 0.3663], ["N", 0.8333, 0.6667, 0.3663], ["N", 0.8333, 0.1667, 0.3663], ["Ga", 0.0, 0.5, 0.3298], ["Ga", 0.1667, 0.8333, 0.3298], ["Ga", 0.0, 0.0, 0.3298], ["Ga", 0.1667, 0.3333, 0.3298], ["Ga", 0.3333, 0.6667, 0.3298], ["Ga", 0.3333, 0.1667, 0.3298], ["Ga", 0.5, 0.5, 0.3298], ["Ga", 0.6667, 0.8333, 0.3298], ["Ga", 0.5, 0.0, 0.3298], ["Ga", 0.6667, 0.3333, 0.3298], ["Ga", 0.8333, 0.6667, 0.3298], ["Ga", 0.8333, 0.1667, 0.3298], ["N", 0.1667, 0.6667, 0.3178], ["N", 0.3333, 1.0, 0.3178], ["N", 0.1667, 0.1667, 0.3178], ["N", 0.3333, 0.5, 0.3178], ["N", 0.5, 0.8333, 0.3178], ["N", 0.5, 0.3333, 0.3178], ["N", 0.6667, 0.6667, 0.3178], ["N", 0.8333, 1.0, 0.3178], ["N", 0.6667, 0.1667, 0.3178], ["N", 0.8333, 0.5, 0.3178], ["N", 0.0, 0.8333, 0.3178], ["N", 1.0, 0.3333, 0.3178], ["H", 0.3333, 1.0, 0.2988], ["H", 0.1667, 0.1667, 0.2988], ["H", 0.3333, 0.5, 0.2988], ["H", 0.5, 0.8333, 0.2988], ["H", 0.6667, 0.6667, 0.2988], ["H", 0.6667, 0.1667, 0.2988], ["H", 0.8333, 0.5, 0.2988], ["H", 0.0, 0.8333, 0.2988], ["H", 1.0, 0.3333, 0.2988], ["Ga", 0.9998, 0.5051, 0.0054], ["Ga", 0.1638, 0.8516, 0.0011], ["Ga", 0.0182, 0.0042, 0.0034], ["Ga", 0.1666, 0.3347, 0.9994], ["Ga", 0.338, 0.6749, 0.9963], ["Ga", 0.3164, 0.1505, 0.0029], ["Ga", 0.4953, 0.4949, 0.9981], ["Ga", 0.6765, 0.8329, 0.9955], ["Ga", 0.4981, 0.0031, 0.9994], ["Ga", 0.6673, 0.3313, 0.999], ["Ga", 0.8448, 0.6701, 0.9991], ["Ga", 0.8309, 0.1701, 0.9974], ["N", 0.168, 0.6773, 0.0099], ["N", 0.3347, 0.9974, 0.0146], ["N", 0.1689, 0.1767, 0.015], ["N", 0.3328, 0.5055, 0.0106], ["N", 0.5086, 0.837, 0.0097], ["N", 0.4936, 0.3243, 0.0104], ["N", 0.6694, 0.6633, 0.0099], ["N", 0.8431, 0.0053, 0.0092], ["N", 0.6679, 0.1668, 0.012], ["N", 0.8305, 0.4988, 0.0126], ["N", 0.9963, 0.8322, 0.0149], ["N", 0.9987, 0.3363, 0.0113], ["Ga", 0.1695, 0.67, 0.0481], ["Ga", 0.3344, 0.9997, 0.0498], ["Ga", 0.1673, 0.1685, 0.0502], ["Ga", 0.3337, 0.5012, 0.0473], ["Ga", 0.502, 0.8339, 0.0468], ["Ga", 0.4994, 0.3325, 0.0476], ["Ga", 0.667, 0.6668, 0.0469], ["Ga", 0.8334, 0.0002, 0.0471], ["Ga", 0.6667, 0.1666, 0.048], ["Ga", 0.8311, 0.4998, 0.049], ["Ga", 0.999, 0.8323, 0.0501], ["Ga", 0.9995, 0.3315, 0.0484], ["N", 0.0, 0.5, 0.0604], ["N", 0.1667, 0.8333, 0.0604], ["N", 0.0, 0.0, 0.0604], ["N", 0.1667, 0.3333, 0.0604], ["N", 0.3333, 0.6667, 0.0604], ["N", 0.3333, 0.1667, 0.0604], ["N", 0.5, 0.5, 0.0604], ["N", 0.6667, 0.8333, 0.0604], ["N", 0.5, 0.0, 0.0604], ["N", 0.6667, 0.3333, 0.0604], ["N", 0.8333, 0.6667, 0.0604], ["N", 0.8333, 0.1667, 0.0604], ["Ga", 0.0, 0.5, 0.0969], ["Ga", 0.1667, 0.8333, 0.0969], ["Ga", 0.0, 0.0, 0.0969], ["Ga", 0.1667, 0.3333, 0.0969], ["Ga", 0.3333, 0.6667, 0.0969], ["Ga", 0.3333, 0.1667, 0.0969], ["Ga", 0.5, 0.5, 0.0969], ["Ga", 0.6667, 0.8333, 0.0969], ["Ga", 0.5, 0.0, 0.0969], ["Ga", 0.6667, 0.3333, 0.0969], ["Ga", 0.8333, 0.6667, 0.0969], ["Ga", 0.8333, 0.1667, 0.0969], ["N", 0.1667, 0.6667, 0.1089], ["N", 0.3333, 1.0, 0.1089], ["N", 0.1667, 0.1667, 0.1089], ["N", 0.3333, 0.5, 0.1089], ["N", 0.5, 0.8333, 0.1089], ["N", 0.5, 0.3333, 0.1089], ["N", 0.6667, 0.6667, 0.1089], ["N", 0.8333, 1.0, 0.1089], ["N", 0.6667, 0.1667, 0.1089], ["N", 0.8333, 0.5, 0.1089], ["N", 0.0, 0.8333, 0.1089], ["N", 1.0, 0.3333, 0.1089], ["Ga", 0.1667, 0.6667, 0.1454], ["Ga", 0.3333, 1.0, 0.1454], ["Ga", 0.1667, 0.1667, 0.1454], ["Ga", 0.3333, 0.5, 0.1454], ["Ga", 0.5, 0.8333, 0.1454], ["Ga", 0.5, 0.3333, 0.1454], ["Ga", 0.6667, 0.6667, 0.1454], ["Ga", 0.8333, 1.0, 0.1454], ["Ga", 0.6667, 0.1667, 0.1454], ["Ga", 0.8333, 0.5, 0.1454], ["Ga", 0.0, 0.8333, 0.1454], ["Ga", 1.0, 0.3333, 0.1454], ["N", 0.0, 0.5, 0.1574], ["N", 0.1667, 0.8333, 0.1574], ["N", 0.0, 0.0, 0.1574], ["N", 0.1667, 0.3333, 0.1574], ["N", 0.3333, 0.6667, 0.1574], ["N", 0.3333, 0.1667, 0.1574], ["N", 0.5, 0.5, 0.1574], ["N", 0.6667, 0.8333, 0.1574], ["N", 0.5, 0.0, 0.1574], ["N", 0.6667, 0.3333, 0.1574], ["N", 0.8333, 0.6667, 0.1574], ["N", 0.8333, 0.1667, 0.1574], ["Ga", 0.0, 0.5, 0.1939], ["Ga", 0.1667, 0.8333, 0.1939], ["Ga", 0.0, 0.0, 0.1939], ["Ga", 0.1667, 0.3333, 0.1939], ["Ga", 0.3333, 0.6667, 0.1939], ["Ga", 0.3333, 0.1667, 0.1939], ["Ga", 0.5, 0.5, 0.1939], ["Ga", 0.6667, 0.8333, 0.1939], ["Ga", 0.5, 0.0, 0.1939], ["Ga", 0.6667, 0.3333, 0.1939], ["Ga", 0.8333, 0.6667, 0.1939], ["Ga", 0.8333, 0.1667, 0.1939], ["N", 0.1667, 0.6667, 0.2058], ["N", 0.3333, 1.0, 0.2058], ["N", 0.1667, 0.1667, 0.2058], ["N", 0.3333, 0.5, 0.2058], ["N", 0.5, 0.8333, 0.2058], ["N", 0.5, 0.3333, 0.2058], ["N", 0.6667, 0.6667, 0.2058], ["N", 0.8333, 1.0, 0.2058], ["N", 0.6667, 0.1667, 0.2058], ["N", 0.8333, 0.5, 0.2058], ["N", 0.0, 0.8333, 0.2058], ["N", 1.0, 0.3333, 0.2058], ["H", 0.3333, 1.0, 0.2249], ["H", 0.1667, 0.1667, 0.2249], ["H", 0.3333, 0.5, 0.2249], ["H", 0.5, 0.8333, 0.2249], ["H", 0.6667, 0.6667, 0.2249], ["H", 0.6667, 0.1667, 0.2249], ["H", 0.8333, 0.5, 0.2249], ["H", 0.0, 0.8333, 0.2249], ["H", 1.0, 0.3333, 0.2249], ["Ba", 0.0933, 0.7888, 0.577], ["O", 0.8856, 0.2161, 0.8573], ["O", 0.6905, 0.3433, 0.965], ["O", 0.4581, 0.699, 0.8442], ["O", 0.75, 0.3289, 0.6188], ["O", 0.9158, 0.6883, 0.9674], ["O", 0.8241, 0.6678, 0.8003], ["Ba", 0.0323, 0.8992, 0.6567], ["Ba", 0.6006, 0.0903, 0.5916], ["Ba", 0.2699, 0.1047, 0.7305], ["Ba", 0.8738, 0.605, 0.8418], ["O", 0.1099, 0.2179, 0.9064], ["Ba", 0.8248, 0.9202, 0.5811], ["O", 0.0919, 0.2954, 0.771], ["O", 0.0341, 0.5509, 0.5585], ["O", 0.6364, 0.4304, 0.8278], ["O", 0.3543, 0.1093, 0.6164], ["Ba", 0.3502, 0.4664, 0.7777], ["O", 0.4665, 0.7662, 0.7938], ["Ba", 0.5539, 0.9289, 0.9374], ["Ba", 0.6627, 0.9965, 0.8384], ["O", 0.0261, 0.8609, 0.707], ["O", 0.1827, 0.3468, 0.5605], ["O", 0.1314, 0.4239, 0.6248], ["Ba", 0.5242, 0.202, 0.8016], ["O", 0.3247, 0.6863, 0.9627], ["O", 0.5635, 0.447, 0.6576], ["Ba", 0.8435, 0.5246, 0.654], ["O", 0.8109, 0.1309, 0.56], ["O", 0.4864, 0.4706, 0.9645], ["Be", 0.7282, 0.2422, 0.9507], ["O", 0.1215, 0.565, 0.907], ["Be", 0.074, 0.751, 0.704], ["Be", 0.7552, 0.7548, 0.8083], ["O", 0.579, 0.4387, 0.7789], ["O", 0.8224, 0.9106, 0.8134], ["O", 0.1982, 0.2988, 0.8245], ["Ba", 0.7028, 0.6095, 0.9429], ["Ba", 0.3889, 0.8329, 0.7043], ["Ba", 0.285, 0.3608, 0.6509], ["O", 0.3062, 0.5568, 0.6828], ["O", 0.0846, 0.6138, 0.83], ["Ba", 0.683, 0.4828, 0.5874], ["O", 0.9583, 0.0331, 0.7533], ["Ba", 0.7034, 0.9607, 0.772], ["O", 0.0871, 0.694, 0.6782], ["O", 0.4552, 0.0873, 0.7041], ["O", 0.8102, 0.1733, 0.963], ["O", 0.281, 0.0324, 0.7763], ["Ba", 0.9778, 0.0761, 0.9463], ["Ba", 0.3871, 0.5973, 0.5811], ["O", 0.071, 0.0063, 0.5583], ["Ba", 0.091, 0.0759, 0.7931], ["Ba", 0.4447, 0.2229, 0.9444], ["O", 0.4247, 0.9927, 0.8388], ["Ba", 0.8851, 0.0079, 0.7063], ["O", 0.5014, 0.5881, 0.6226], ["Be", 0.6077, 0.5768, 0.6403], ["O", 0.4028, 0.3628, 0.9088], ["O", 0.6205, 0.8402, 0.699], ["Ba", 0.9878, 0.3486, 0.8129], ["O", 0.7078, 0.8339, 0.9616], ["O", 0.2738, 0.1814, 0.8733], ["Ba", 0.9292, 0.3196, 0.8999], ["Be", 0.9864, 0.1918, 0.7522], ["Ba", 0.2836, 0.4723, 0.9352], ["O", 0.8394, 0.6897, 0.5604], ["Ba", 0.9791, 0.3463, 0.5849], ["O", 0.7641, 0.0262, 0.6177], ["O", 0.6012, 0.2725, 0.5588], ["O", 0.7594, 0.7048, 0.6433], ["Ba", 0.2698, 0.7155, 0.8682], ["O", 0.4268, 0.3916, 0.7381], ["Ba", 0.2313, 0.6648, 0.6443], ["O", 0.3556, 0.9042, 0.9058], ["O", 0.1576, 0.8322, 0.6222], ["Be", 0.3115, 0.9568, 0.624], ["O", 0.5958, 0.8007, 0.5579], ["O", 0.1408, 0.2887, 0.9667], ["Ba", 0.6974, 0.2703, 0.7218], ["O", 0.818, 0.3303, 0.6816], ["Ba", 0.6147, 0.8404, 0.6467], ["Ba", 0.3059, 0.2057, 0.5753], ["Be", 0.5749, 0.4471, 0.75], ["O", 0.5952, 0.6381, 0.8107], ["O", 0.3286, 0.8863, 0.5486], ["Be", 0.5022, 0.7047, 0.8168], ["O", 0.4865, 0.4685, 0.5594], ["Ba", 0.0445, 0.1139, 0.8567], ["O", 0.7202, 0.1432, 0.7991], ["O", 0.4292, 0.9296, 0.635], ["Be", 0.2613, 0.2527, 0.8971], ["O", 0.0547, 0.1359, 0.6685], ["O", 0.1654, 0.009, 0.9782], ["Ba", 0.9063, 0.2275, 0.6463], ["O", 0.1137, 0.6933, 0.7275], ["O", 0.6764, 0.2043, 0.9235], ["O", 0.8964, 0.2157, 0.7331], ["Ba", 0.1662, 0.752, 0.938], ["Ba", 0.5359, 0.193, 0.6552], ["Ba", 0.2784, 0.8237, 0.8029], ["O", 0.4614, 0.0237, 0.9672], ["Ba", 0.9206, 0.7185, 0.7508], ["O", 0.706, 0.5141, 0.733], ["Ba", 0.4253, 0.4394, 0.8494], ["Ba", 0.4585, 0.1187, 0.8795], ["Be", 0.6545, 0.5284, 0.8029], ["Ba", 0.5455, 0.5714, 0.7005], ["Ba", 0.0721, 0.4612, 0.7077]]}, "definitions": "The barrier for holes is the channel's valence edge less the insulator's, and that for electrons is the insulator's conduction edge less the channel's. By our own rule, the glass's valence edge passes over one filled level for every 20 anions, which in oxides usually puts it 0.2 to 0.7 eV under the highest, and with nitrogen can put it further. Its conduction edge passes over up to as many empty levels that are spread over fewer than ten atoms.", "run_times": ["r²SCAN and HSE06 on the channel's crystal (4 atoms): 11 s on 16 vCPUs (Intel Xeon).", "melt, quench and vibrations of the glass with PET-MAD, 6 runs (100 atoms): 1,616 to 1,736 s each on 4 vCPUs (AMD EPYC).", "r²SCAN relaxation of the glass in the DFT code, 6 runs (100 atoms): 328 to 1,529 s each on 16 vCPUs (AMD EPYC, Intel Xeon).", "levels of the glass in the DFT code, once with HSE06 and twice with dielectric-dependent PBE0, 6 runs (100 atoms): 386 to 642 s each on 16 vCPUs (AMD EPYC, Intel Xeon).", "melt and quench of the insulator on the channel with PET-MAD, 10 runs (277 atoms): 682 to 1,529 s each on 16 vCPUs (AMD EPYC, Intel Xeon).", "r²SCAN relaxation of the stack in the DFT code, 10 runs (367 atoms): 481 to 1,798 s each on 16 vCPUs (AMD EPYC, Intel Xeon)."]}